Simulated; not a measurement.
{"step": "MoCp2* + H* → Mo(Cp)* + CpH*", "abbreviations": {"CpH": "cyclopentadiene, C5H6", "Cp": "cyclopentadienyl, C5H5"}, "face": "Mo₅Si₃(110)", "about": "Part of a network of reactions for the thermal atomic layer deposition of Mo5Si3 on itself. The slab was cut from the crystal at rev-vdW-DF2's lattice (a = 9.661, c = 4.905 Å), and is 6.8 Å thick, with its lowest 39% of atoms held and Si outermost. In rev-vdW-DF2 it had the lowest surface energy of 18 endings of 3 low-index faces that aren't polar, each in its smallest cell, at chemical potentials midway between those of the film's equilibria with its two neighbouring solids. In rev-vdW-DF2's tests of this slab with Cl, CO and an adatom, a finer k-mesh than the energies' moved an energy of adsorption by up to 0.01 eV (0.7%), a wider cell (where the site was the same) by 0.010 eV (0.5%), and more held layers by 0.11 eV (5.8%), where the percentages are of those energies' mean size.", "method": "Plane-wave PAW DFT in our DFT code. rev-vdW-DF2 made the structures and vibrations, from starts that learned potentials proposed, and r²SCAN+rVV10, optB88-vdW and RPBE are single points on those structures. optB88-vdW is close kin to rev-vdW-DF2, so their agreement shows little, and RPBE has no dispersion, so it binds large fragments too weakly. A star marks what is adsorbed. Each fragment is alone in its cell on a clean face, where a film that grows is crowded and rough. Energies are electronic, with no zero-point energy unless they say so. The slab is Mo50Si40, with its lowest 35 atoms held, in a cell of 1.68 nm² by 25 Å, with a dipole correction. Its k-mesh is 2×2 shifted for structures and 3×3 shifted for energies, which are extrapolated from a Gaussian smearing of 0.2 eV. Each energy had a search for lower electronic states. rev-vdW-DF2's also tested for a magnet, and the other methods have spin only where it found one. Wavenumbers are with the slab held still, so by the reduced mass the stretch of a bond to one of its atoms is too low, by up to about half where that atom is much the lighter. Reactants and products are each at their lowest found, and apart, from runs that aren't among those timed here. Atoms count as bonded within 1.22 times the sum of their covalent radii plus 0.1 Å, and hollows of different stacking aren't told apart.", "search": "The learned potential PET-MAD began 64 scans, and refined the lowest. Another learned potential climbed from 32 copies of the lowest tops. A second search began from a low pose of MoCp2* that DFT had relaxed. DFT tried 3 of the lowest paths, and a lower one may exist. Moves between sites and conformers are taken to be faster than the step. One calculator jumped between all these structures, which is the likely cause of any warning on its trajectory's energy.", "known_errors": ["Against 15 barriers of small molecules on Ru, Rh, Ir and NiAl, derived from measurements (three are those of functionals that match molecular beams, one of them RPBE), the mean absolute error was 0.41 eV (46% of the mean size) in rev-vdW-DF2, 0.50 (55%) in r²SCAN+rVV10, 0.35 (39%) in optB88-vdW and 0.16 (18%) in RPBE. On average rev-vdW-DF2 put the 7 from the gas 0.56 eV (77%) too low, the 5 splittings on the surface 0.29 eV (31%) too low and the 3 recombinations 0.28 eV (22%) too high. In rev-vdW-DF2, 29 differences between them of over 0.2 eV (0.87 on average) were 58% off, and 86% had the right sign. So rev-vdW-DF2 missed our pass mark (0.2 eV and 25%, with differences under 50% off and 85% right in sign). RPBE met it. Trends between faces are barely tested. No measured case had a halogen, a precursor or a large ligand, or was on Mo or a silicide.", "In all 26 whole reactions that were checked against tabulated enthalpies (of metal halides, carbonyls and RuO₄), all four methods put the way from the gaseous precursor to the film too far uphill, by a mean 1.6 to 1.9 eV a molecule (47% to 57% of the mean size). Their spread doesn't show this error, and how it's shared among the steps is unknown.", "A random 162 steps were searched again on PET-MAD alone, about three times as hard and from another seed. In rev-vdW-DF2 its top was over 0.1 eV lower (about 14% of a typical barrier) in 24, and that much higher in 11. Only 10 of the lower ones were converged saddles that lead to the products, and those were at most 0.5 eV lower.", "As a test of the program alone, VASP made r²SCAN+rVV10 single points on the same structures for 1099 steps of smaller fragments without spin. Its barriers differed from our DFT code's by a mean 0.004 eV (0.6% of their mean size), and by at most 0.03."], "outcome": "The top is a saddle that was converged on DFT's forces, with a negative curvature along its mode. DFT relaxations from its two sides gave the structures before and after it. Those could stop at 0.05 eV/Å, so either may be a shelf and no true minimum. It's the highest point of a path of several stages, not all of which DFT followed. The saddle's mode hardly changes the reacting Mo–C or C–H distance, so it's mainly another motion, such as a turn, a slide or an approach to the slab.", "top_above_the_reactants_eV": {"rev-vdW-DF2": 2.03, "r²SCAN+rVV10": 2.2, "optB88-vdW": 1.99, "RPBE": 2.08, "range": "0.21 eV, 10% of their mean size (0.21 eV without RPBE)"}, "reaction_energy_eV": {"rev-vdW-DF2": -0.84, "r²SCAN+rVV10": -0.91, "optB88-vdW": -0.81, "RPBE": -0.87, "range": "0.10 eV, 12% of their mean size (0.10 eV without RPBE)", "signs": "agree"}, "rates": {"about": "By transition-state theory, at kT/h over the highest in free energy of the top and the two sides, with no tunnelling, diffusion or count of equivalent paths. Where two fragments meet, a constant is per site, and is to be multiplied by both coverages. The adsorbate's atoms vibrate harmonically on a rigid slab, with imaginary modes and those under 50 cm⁻¹ raised to that, which understates the entropy of what is loosely bound.", "°C": [200, 300, 400], "forward": {"rev-vdW-DF2_zero_point_change_to_the_top_eV": 0.09, "rev-vdW-DF2_prefactor_over_the_top_at_300_°C_per_s": "4.3e+12", "log10_rate_constant_per_s": {"rev-vdW-DF2": [-10.0, -6.0, -3.2], "r²SCAN+rVV10": [-11.7, -7.5, -4.5], "optB88-vdW": [-9.5, -5.6, -2.9], "RPBE": [-10.4, -6.4, -3.6], "range": [2.2, 1.9, 1.6], "range_without_RPBE": [2.2, 1.9, 1.6]}}, "backward": {"rev-vdW-DF2_zero_point_change_to_the_top_eV": -0.07, "rev-vdW-DF2_prefactor_over_the_top_at_300_°C_per_s": "4.5e+12", "log10_rate_constant_per_s": {"rev-vdW-DF2": [-17.3, -12.0, -8.3], "r²SCAN+rVV10": [-19.8, -14.1, -10.1], "optB88-vdW": [-16.4, -11.3, -7.7], "RPBE": [-18.1, -12.7, -8.9], "range": [3.4, 2.8, 2.4], "range_without_RPBE": [3.4, 2.8, 2.4]}}}, "in_rev-vdW-DF2": {"apart": {"MoCp2*": "Mo to 1 Mo and 2 Si; C to 2 Mo; H to 1 Mo", "H*": "H to 2 Mo", "Mo(Cp)*": "Mo to 3 Mo and 3 Si", "CpH*": "C to 1 Mo (×2); C to 1 Si (×2)"}, "along_the_path": {"before": {"eV_against_the_top_on_the_structures_mesh": -1.47, "parting_Mo1–C16_Å": 2.22, "forming_C12–H22_Å": 1.1, "bonded": "Mo to 1 Mo and 2 Si; C to 2 Mo; H to 1 Mo"}, "top": {"eV_against_the_top_on_the_structures_mesh": 0.0, "parting_Mo1–C16_Å": 2.28, "forming_C12–H22_Å": 1.1, "bonded": "Mo to 2 Si; C to 1 Mo; C to 2 Mo; H to 1 Mo"}, "after": {"eV_against_the_top_on_the_structures_mesh": -1.84, "parting_Mo1–C16_Å": 3.53, "forming_C12–H22_Å": 1.1, "bonded": "Mo to 3 Mo and 3 Si; C to 1 Si (×2); C to 1 Mo; C to 2 Mo; H to 1 Mo"}}, "at_the_top": {"bonds_to_the_slab_Å": {"Mo1–Si(s)": [2.36, 2.42], "C18–Mo(s)": [2.47], "C20–Mo(s)": [2.29, 2.62], "H21–Mo(s)": [2.13]}, "own_bonds_Å": {"Mo1–C2": 2.36, "Mo1–C4": 2.33, "C2–C4": 1.43, "Mo1–C6": 2.34, "C4–C6": 1.42, "Mo1–C8": 2.35, "C6–C8": 1.43, "Mo1–C10": 2.39, "C2–C10": 1.42, "C8–C10": 1.43, "Mo1–C14": 2.35, "C12–C14": 1.54, "Mo1–C16": 2.28, "C14–C16": 1.44, "C16–C18": 1.49, "C12–C20": 1.54, "C18–C20": 1.43}, "bader_charge_e": -0.16, "bader_charges_e": {"Mo1": 0.79, "C2": -0.11, "C4": -0.13, "C6": -0.13, "C8": -0.15, "C10": -0.12, "C12": 0.04, "C14": -0.19, "C16": -0.17, "C18": -0.15, "C20": -0.27}, "work_function_eV": {"clean": 4.94, "with_it": 4.05}, "d_band_centre_of_the_bonded_atoms_when_clean_eV": -0.32, "largest_move_of_a_slab_atom_Å": 0.21, "wavenumbers_cm-1": "42i 53 64 98 113 140 148 186 210 249 288 313 316 337 360 420 554 571 579 694 719 764 778 791 802 807 817 820 821 870 877 885 896 930 957 990 1003 1010 1046 1049 1065 1078 1107 1120 1169 1228 1245 1267 1291 1347 1353 1357 1405 1417 1420 2557 2885 2942 3046 3053 3064 3104 3128 3134 3142 3150", "structure_Å": "Mo1 0.00 0.00 1.76; C2 -1.05 -1.47 3.28; H3 -2.13 -1.52 3.36; C4 -0.18 -0.59 4.01; H5 -0.49 0.14 4.74; C6 1.16 -0.85 3.60; H7 2.05 -0.35 3.96; C8 1.12 -1.88 2.61; H9 1.98 -2.31 2.10; C10 -0.24 -2.28 2.44; H11 -0.59 -3.06 1.76; C12 -0.56 3.56 1.99; H13 -0.75 4.27 2.82; C14 -0.40 2.16 2.61; H15 0.10 2.14 3.58; C16 -1.64 1.45 2.41; H17 -2.20 0.95 3.21; C18 -2.46 2.21 1.43; H19 -3.54 2.05 1.41; C20 -1.84 3.47 1.13; H21 -2.52 4.38 1.19; H22 0.32 3.94 1.46; Si(s) 0.55 1.45 -0.01; Si(s) -1.73 -0.05 0.06; Mo(s) -1.66 2.44 -0.90; Mo(s) -2.85 4.80 -0.88"}}, "notes": ["Whatever has over nine atoms other than H is in a wider cell than the rest. Each energy is taken against its own cell's clean slab."], "run_times": ["a search for a fragment's poses with the learned potential PET-MAD (111 atoms): 1,624 s on 16 vCPUs (Intel Xeon).", "a search for a step's saddles with the learned potential PET-MAD, 3 runs (112 atoms): 3,959 to 8,319 s each on 16 vCPUs (AMD EPYC, Intel Xeon).", "rev-vdW-DF2 search for a saddle and its ends in our DFT code, with the learned potential PET-MAD choosing the steps, 3 runs (112 atoms): 1,306 to 1,555 s each on 16 vCPUs (AMD EPYC, Intel Xeon).", "rev-vdW-DF2 relaxation of a slab in our DFT code (90 atoms): 49 s on 16 vCPUs (AMD EPYC).", "rev-vdW-DF2 single point on a slab in our DFT code, with a search for lower electronic states, 3 runs (90 to 112 atoms): 79 to 846 s each on 16 vCPUs (AMD EPYC, Intel Xeon).", "r²SCAN+rVV10 single point on a slab in our DFT code, with a search for lower electronic states, 2 runs (90 to 112 atoms): 182 to 255 s each on 16 vCPUs (AMD EPYC).", "optB88-vdW single point on a slab in our DFT code, with a search for lower electronic states, 2 runs (90 to 112 atoms): 63 to 248 s each on 16 vCPUs (AMD EPYC, Intel Xeon).", "RPBE single point on a slab in our DFT code, with a search for lower electronic states, 2 runs (90 to 112 atoms): 86 to 255 s each on 16 vCPUs (AMD EPYC, Intel Xeon).", "searches for saddles and their ends with a learned potential, and not DFT (112 atoms): 29 s on one shared H100.", "rev-vdW-DF2 force constants of an adsorbate by finite differences in our DFT code, 4 runs (112 atoms): 577 to 2,225 s each on 16 vCPUs (AMD EPYC, Intel Xeon)."]}